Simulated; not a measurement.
{"formula": "SrCaRuO4", "space_group": "I4mm", "property": "relaxed structure and formation energy", "method": {"name": "r²SCAN", "program": "dft", "known_error": "On oxides and halides in our tests, it missed measured formation enthalpies by 0.07 eV per atom and volumes by 1% on average. Its competing phases and elements may have used any of our builds. Put on one zero, their energies agreed within 0.13 meV per atom in nine of ten, but about one magnetic run in fifty ended in another state."}, "notes": ["A learned potential took the relaxation's first steps, and DFT finished it. No distortion of lower symmetry was looked for, except any that an order of spins or orbitals brings, so the crystal may be unstable against one.", "The hull is built from a list of measured and predicted phases of these elements, in the same method. Most of those were relaxed by a learned potential and then loosely by DFT, which in a few left the potential's cell as it was.", "In our tests the cohesive energies of 22 transition metals missed by 0.4 eV per atom on average, and a compound carries its elements' errors in proportion.", "The states at the Fermi level are averaged over about 0.1 eV.", "A label such as O1 counts that element's sites, in the structure's order.", "The formation energy is relative to fcc Sr (ferromagnetic in r²SCAN, unlike the real metal; the moments lower that metal by about 8 meV per Sr atom), fcc Ca, hcp Ru and O₂ molecules.", "Our list of phases has no other structure of this formula, so none was compared.", "Without a U, r²SCAN can turn an insulating oxide or halide with moments into a metal.", "The calculation leaves out spin–orbit coupling, which is strong on Ru, and can change or remove the moments, and with them the order and any gap.", "r²SCAN can give a metal moments that are too large, or that the real one lacks, and can choose the wrong order."], "caution": "Some of these results are doubtful; see the notes after them.", "structure": {"cell": {"a": 3.862, "c": 12.347}, "sites": [["Sr", "2a", 0, 0, 0], ["Ca", "2a", 0, 0, 0.2934], ["Ru", "2a", 0, 0, 0.6478], ["O", "2a", 0, 0, 0.479], ["O", "2a", 0, 0, 0.8098], ["O", "4b", 0, 0.5, 0.1516]], "relaxed_in": "r²SCAN", "before_relaxation": {"source": "a calculated one from the Alexandria database", "space_group": "I4mm", "cell": {"a": 3.881, "c": 12.572}, "sites": [["Sr", "2a", 0, 0, 0], ["Ca", "2a", 0, 0, 0.2973], ["Ru", "2a", 0, 0, 0.6494], ["O", "2a", 0, 0, 0.4794], ["O", "2a", 0, 0, 0.8123], ["O", "4b", 0, 0.5, 0.1526]]}}, "values": {"formation_energy_eV_per_atom": -2.332, "energy_above_hull_meV_per_atom": 61, "cohesive_energy_eV_per_atom": 5.41, "band_gap_eV": 0.0, "states_at_fermi_level_per_eV_per_atom": 0.24, "unenhanced_sommerfeld_coefficient_mJ_per_K2_per_mol_of_atoms": 0.56, "density_g_per_cm3": 5.28, "volume_Å3_per_atom": 13.15, "magnetic_order": "ferromagnetic", "kind_of_order_is_decided_in_this_method": false, "net_moment_μB_per_formula_unit": 2.0, "dimensions_of_bonding": 3, "is_polar": true, "nearest_neighbours_Å": {"Ru–O": 1.93, "Ca–O": 2.29, "Sr–O": 2.35}, "neighbours": {"Sr": "9 O (1 at 2.35, 4 at 2.69 and 4 at 2.74 Å)", "Ca": "9 O (1 at 2.29, 4 at 2.61 and 4 at 2.74 Å)", "Ru": "6 O (4 at 1.93, 1 at 2.00 and 1 at 2.08 Å) [RuO₆ octahedron]", "O1": "1 Ru at 2.08 Å, 1 Ca at 2.29 Å and 4 Sr at 2.74 Å", "O2": "1 Ru at 2.00 Å, 1 Sr at 2.35 Å and 4 Ca at 2.74 Å", "O3": "2 Ru at 1.93 Å (177° apart), 2 Ca at 2.61 Å and 2 Sr at 2.69 Å"}, "shortest_distances_of_other_pairs_Å": {"Ca–Ru": 3.27, "Sr–Ru": 3.28, "Sr–Ca": 3.62, "Sr–Sr": 3.86, "Ca–Ca": 3.86, "Ru–Ru": 3.86}, "lowest_mixture_of_other_formulas": [{"formula": "Sr3CaRu2O9", "space_group": "P2_1/c", "share_of_atoms": 0.714, "formation_energy_eV_per_atom": -2.361, "structure_is_from": "the Materials Project"}, {"formula": "CaO", "space_group": "Fm-3m", "share_of_atoms": 0.143, "formation_energy_eV_per_atom": -3.219, "structure_is_from": "the Materials Project"}, {"formula": "CaRuO3", "space_group": "Pnma", "share_of_atoms": 0.119, "formation_energy_eV_per_atom": -2.075, "structure_is_from": "the Materials Project"}, {"formula": "Ru", "share_of_atoms": 0.024}], "energy_above_that_mixture_meV_per_atom": 61}, "notes_on_the_results": {"notes": ["Through its 9 O, Sr shares faces with 4 Sr, 1 Ca and 4 Ru, edges with 4 Ca, and corners with 4 Sr, 4 Ca and 1 Ru. Through its 9 O, Ca shares faces with 1 Sr, 4 Ca and 4 Ru, edges with 4 Sr, and corners with 4 Sr, 4 Ca and 1 Ru. Through its 6 O, Ru shares faces with 4 Sr and 4 Ca, and corners with 1 Sr, 1 Ca and 4 Ru (Ru–O–Ru 177°).", "The magnetic order is undecided, since the lowest states are too close to rank with confidence.", "The Ru ions lie on a symmetry axis and, by a rough count from the net moment, may have their d level partly filled, and no run started from a Jahn–Teller distortion that alternates from ion to ion. So r²SCAN could have missed a gap that needs such a distortion, or an order of the orbitals or charges.", "Its electrons could fill whole bands, but these overlap the next by at least 1.74 eV."]}, "run_times": {"relaxation_and_ground_state": ["The learned potential PET-MAD, first guess at the structure, which DFT may not use (7 atoms): 14 s on 4 vCPUs (AMD EPYC).", "r²SCAN single point, 9 runs: from 4 s (7 atoms, 243 k-points, light settings) to 18 s (14 atoms, 128 k-points, spin-polarised, light settings) on 4 vCPUs (AMD EPYC), summing to 90 s.", "r²SCAN single point, 6 runs (spin-polarised): from 9 s (7 atoms, 1,600 k-points) to 84 s (28 atoms, 400 k-points) on 16 vCPUs, summing to 3.0 min.", "r²SCAN relaxation, 6 runs (spin-polarised): from 12 s (7 atoms, 972 k-points, 4 steps) to 4.0 min (28 atoms, 400 k-points, 6 steps) on 16 vCPUs (AMD EPYC), summing to 6.4 min.", "r²SCAN single point with band energies, 2 runs (7 atoms, 1,600 k-points, spin-polarised): 13 s (bands at 7 k-points) and 21 s (bands at 210 k-points) on 16 vCPUs (AMD EPYC).", "Together these used 2.8 vCPU-hours."]}}